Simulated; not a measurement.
{"formula": "YV2Al20", "space_group": "Fd-3m", "property": "surface energy and work function", "of": {"face": "(1 0 0)", "terminations": ["4 Al, with Al at 0.66 Å beneath it as cut", "2 Al, with YAl4 at 0.71 Å beneath it as cut"]}, "method": {"name": "r²SCAN on a slab", "program": "dft", "known_error": "In our r²SCAN tests, work functions were 0.2 eV too low on average and up to 0.7 (37 faces of 16 crystals), and five elements' mean surface energies within 21% of measurement; compounds' are untested."}, "notes": ["The surface stress is rough: in our test on one face of a metal, it went from 0.8 to 1.9 N/m with the mesh and the thickness.", "The slab's two sides differ, so its energy and stress are their means, and any pair of numbers is in the order of the terminations.", "The slab is bare and stoichiometric. A learned potential (PET-OMat) chose its cut and starting positions, from which r²SCAN relaxed it, with its middle held. A reconstruction may have been missed, and no other thickness was tried."], "values": {"mean_surface_energy_J_per_m2": 1.19, "work_function_eV": [4.33, 4.2], "mean_tensile_surface_stress_averaged_over_directions_N_per_m": 2.6, "outer_atoms_move_out_from_slab_middle_A": [{"Al": -0.01}, {"Al": 0.06}]}, "structure": {"origin_choice": 2, "cell": {"a": 14.397}, "sites": [["Y", "8a", 0.125, 0.125, 0.125], ["V", "16d", 0.5, 0.5, 0.5], ["Al", "16c", 0, 0, 0], ["Al", "48f", 0.4868, 0.125, 0.125], ["Al", "96g", 0.0589, 0.0589, 0.3257]], "relaxed_in": "r²SCAN", "starting_structure": "a measured one from the Crystallography Open Database", "slab": {"atoms": 92, "thickness_A": 14.4, "surface_cell": {"a": 10.18, "b": 10.18, "gamma": 90.0}}}, "ground_state": {"method": "r²SCAN", "program": "dft", "energy_above_hull_meV_per_atom": 0, "magnetic_order": "none"}, "notes_on_the_results": {"notes": ["The cut breaks 36.7 Al–Al (2.68 to 3.08 Å), 9.6 Y–Al (3.12 to 3.19 Å) and 5.8 V–Al (2.55 to 2.78 Å) bonds per nm², for the two new faces together.", "Another cut of this face gives 1.22 J/m², as the mean of its two sides."]}, "run_times": {"this_property": ["The learned potential PET-OMat, first guess at the structure, which DFT may not use (46 atoms): 8 s on 4 vCPUs (Intel Xeon).", "The learned potential PET-OMat, screening and relaxations of candidate slabs, 5 runs: from 9 s (at most 112 atoms) to 2.6 min (at most 200 atoms, 5 faces) on 16 vCPUs, summing to 7.8 min.", "r²SCAN relaxation in a fixed cell, 7 runs (cell with vacuum): from 54 s (92 atoms, 16 k-points, 5 steps) to 3.9 min (138 atoms, 12 k-points, 5 steps) on 16 vCPUs (AMD EPYC), summing to 15 min.", "r²SCAN single point, 10 runs: from 51 s (92 atoms, 36 k-points, cell with vacuum) to 4.6 min (138 atoms, 24 k-points, cell with vacuum) on 16 vCPUs (AMD EPYC), summing to 21 min.", "Together these used 12 vCPU-hours.", "These runs were for 7 cuts of its faces together."]}}